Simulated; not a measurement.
{"formula": "BaEu2I6", "space_group": "P-31m", "property": "effective masses", "method": {"name": "r²SCAN+rVV10 without spin–orbit coupling or phonons, as the bare bands' conductivity masses, averaged over each edge's carriers at 300 K", "program": "The DFT code and BoltzTraP2 26.3.1", "known_error": "We have no test on magnets or on bands as narrow as its holes', whose masses depend strongly on the functional, and whose real carriers often hop as small polarons."}, "notes": ["A carrier's mass is the harmonic mean over directions.", "The distance to the next band is the least at one k-point, among the states within 0.1 eV of the edge.", "A density-of-states mass is that of one band with both spins which would hold as many carriers.", "Spin–orbit coupling on its heavy atoms can change the masses markedly.", "Spin–orbit coupling splits a degenerate valence top, and can make the holes' density-of-states mass lighter.", "The moments are held in their order, which a real crystal may have lost at 300 K. Another order, even of nearly the same energy, can halve or double a heavy mass.", "Values are capped at 50 mₑ. A heavier mass is only rough, and the interpolation's noise can make it far too light.", "r²SCAN+rVV10 puts europium's filled 4f states too high, so the holes here may be theirs where a real crystal's aren't.", "The remaining notes are on the crystal's structure and ground state.", "r²SCAN can make the volume of a compound of divalent Eu 5% too small.", "r²SCAN puts europium's filled 4f states too high, so the real gap may be much wider than r²SCAN's.", "With spin–orbit coupling a gap in r²SCAN+rVV10 is usually too narrow, so it needn't be nearer the real one than the gap without.", "r²SCAN+rVV10 can choose the wrong magnetic order, or give one to a crystal that really has none."], "caution": "Some of these results are doubtful; see the notes after them.", "values": {"electron_mass_mₑ": 0.69, "electron_masses_by_direction_mₑ": {"in the ab plane": 0.59, "along c": 1.0}, "electron_density_of_states_mass_mₑ": 0.97, "effective_density_of_conduction_states_at_300_K_per_cm3": 2.4e+19, "conduction_bottom_at": "M", "distance_to_the_next_conduction_band_of_its_spin_eV": 0.17, "distance_to_the_conduction_bottom_of_the_other_spin_eV": 0.33, "hole_mass_mₑ": "over 50", "hole_masses_by_direction_mₑ": {"in the ab plane": "over 50", "along c": "over 50"}, "hole_density_of_states_mass_mₑ": 27, "effective_density_of_valence_states_at_300_K_per_cm3": 3.4e+21, "valence_top_at": "Γ", "distance_to_the_next_valence_band_of_its_spin_eV": 0.0, "distance_to_the_valence_top_of_the_other_spin_eV": 2.69}, "structure": {"cell": {"a": 8.18, "c": 7.37}, "sites": [["Ba", "1a", 0, 0, 0], ["Eu", "2d", "1/3", "2/3", 0.5], ["I", "6k", 0.3548, 0, 0.2489]], "relaxed_in": "r²SCAN+rVV10", "starting_structure": "a calculated one from the Alexandria database"}, "ground_state": {"method": "r²SCAN+rVV10", "program": "dft", "energy_above_hull_meV_per_atom": 57, "magnetic_order": "ferromagnetic", "kind_of_order_is_decided_in_this_method": false}, "notes_on_the_results": {"notes": ["Holes, whose edge lies at Γ: 110 mₑ in the ab plane and 310 along c, with a harmonic mean of 140. Their density-of-states mass, that of one band with both spins which would hold as many carriers as all their valleys do, is 26.6 mₑ. Two bands of one spin meet at the edge, to within 5 meV. The other spin's edge lies about 2.69 eV lower.", "The gap of these bands, 1.35 eV, is well under HSE06's, 3.40, so their edges may be other states than the real ones, or have other shapes.", "The remaining notes are on the crystal's structure and ground state.", "The magnetic order is undecided, since the lowest states are too close to rank with confidence.", "The gap depends on the order: in r²SCAN+rVV10 and on the same k-points, another state, with opposed spins and no net moment, has a gap that is 0.10 eV wider."]}, "run_times": {"this_property": ["r²SCAN+rVV10 single point with band energies, 5 runs (9 atoms, 150 k-points, spin-polarised): from 26 s (bands at 24 k-points) to 80 s (bands at 320 k-points) on 16 vCPUs, summing to 4.0 min.", "BoltzTraP2, band interpolation and Boltzmann transport (9 atoms, 18 bands, 309 irreducible k-points): 7 s on 4 vCPUs (AMD EPYC).", "Together these used 64 vCPU-minutes."]}}